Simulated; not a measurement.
{"formula": "Ra(PF6)2", "space_group": "P1", "property": "refractive index and optical absorption", "method": {"name": "r²SCAN+rVV10 by independent particles, moved to HSE06's gap, without excitons, local fields, phonons or spin–orbit coupling", "program": "dft", "known_error": "In our tests on 54 crystals with direct gaps over 1.2 eV, it missed the refractive index measured below the gap by 3% on average, while Abbe numbers were about a quarter too high, and absorption near the edge was often only half the measured."}, "notes": ["Local fields would lower the index and the absorption most for light polarised perpendicular to its layers. In our tests on four layered semiconductors, that index less the one within the layers was 0.2 to 0.6 too high, so a large birefringence may be half the real one, and a small one many times too small or of the wrong sign.", "The onsets rest on HSE06's gap, which is too narrow in such halides, and leave out excitons, which lower a real edge and so take back part of that error. In our tests on five, that gap lay from 1.5 eV under the measured edge of absorption to 0.3 above it.", "The remaining notes are on the crystal's structure and ground state.", "Nearly all the compounds of Ra from which the hull is built are copies of like elements' compounds, so a missing competing phase is likelier than usual.", "The gap of a halide in r²SCAN+rVV10 is typically 25 to 35% too narrow, by our tests."], "values": {"refractive_index_at_long_wavelengths": 1.41, "electronic_permittivity": 1.98, "refractive_index_at_589_nm": 1.41, "birefringence_at_long_wavelengths": 0.004, "birefringence_at_589_nm": 0.004, "abbe_number": 140, "onset_of_direct_absorption_at_1_per_μm_eV": 10.54, "onset_above_band_gap_eV": 0.74, "onset_of_direct_absorption_at_10_per_μm_eV": 11.0, "direct_absorption_at_589_nm_per_μm": 0, "efficiency_of_an_ideal_solar_cell_0.5_μm_thick_by_direct_absorption_percent": 0.0}, "structure": {"cell": {"a": 5.122, "b": 5.277, "c": 9.132, "alpha": 77.72, "beta": 76.1, "gamma": 60.26}, "sites": [["Ra", "1a", 0, 0, 0], ["P", "1a", 0.3569, 0.41, 0.7371], ["P", "1a", 0.3029, 0.2836, 0.2719], ["F", "1a", -0.0185, 0.4681, 0.2056], ["F", "1a", 0.0886, 0.4941, 0.8968], ["F", "1a", 0.1595, 0.7288, 0.6625], ["F", "1a", 0.1773, 0.2747, 0.6881], ["F", "1a", 0.2125, 0.534, 0.3697], ["F", "1a", 0.179, 0.1044, 0.3988], ["F", "1a", 0.4068, 1.0379, 0.1503], ["F", "1a", 0.4418, 0.4625, 0.123], ["F", "1a", 0.5269, 0.5323, 0.8134], ["F", "1a", 0.542, 0.087, 0.8372], ["F", "1a", 0.6165, 0.3194, 0.5986], ["F", "1a", 0.6427, 0.0999, 0.3106]], "relaxed_in": "r²SCAN+rVV10", "starting_structure": "a guess, made by putting other elements into another crystal's structure, with its cell estimated from like compounds, by learned potentials and a fit to DFT's volumes"}, "ground_state": {"method": "r²SCAN+rVV10", "program": "dft", "energy_above_hull_meV_per_atom": 0, "magnetic_order": "none"}, "notes_on_the_results": {"notes": ["Every transition is moved up by 1.53 eV, which makes the least direct gap 9.81 eV, as in HSE06. That is also its band gap, to within 0.02 eV.", "The transition across r²SCAN+rVV10's least direct gap, at Γ, is forbidden or nearly so: its Kane energy 2|p|²/m is under 0.01 eV. The first transition at that point whose mean Kane energy is 1 eV or more lies 0.73 eV higher.", "Direct absorption that is under 1 per μm, but can still matter in a thick piece, begins at the least direct gap of 9.81 eV.", "Some polarisation reaches 1 per μm at 10.52 eV, and at 10.74 eV all of them do, a spread of 0.21 eV. The first polarisation lies at 7° from c and the last at 47° from a, 85° apart.", "Up to 17 eV, the mean ε₂, smoothed by 0.1 eV, has a peak of 1.7 at 13.0 eV."]}, "run_times": {"this_property": ["HSE06 single point with band energies (15 atoms, 32 k-points, bands at 4 k-points): 38 s on 16 vCPUs (Intel Xeon).", "r²SCAN+rVV10 single point with independent-particle optics, 2 runs (15 atoms, 96 k-points): 46 s (1 k-point for the optics, 42 empty bands) and 3.9 min (60 empty bands, k·p interpolation between the k-points) on 16 vCPUs (Intel Xeon).", "Together these used 85 vCPU-minutes."]}}